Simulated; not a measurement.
{"formula": "CdIn2GeN4", "space_group": "I-42m", "property": "electronic permittivity and Born charges", "method": {"name": "HSE06 perturbation theory, with the ions held, on the structure from r²SCAN", "program": "dft", "known_error": "In our tests of HSE06 on 19 crystals without moments, the electronic permittivity was typically 2% from the measured one, and at worst 35% too low."}, "notes": ["The structure's stability wasn't tested in HSE06."], "caution": "Some of these results are doubtful; see the notes after them.", "values": {"electronic_permittivity": null, "refractive_index": null, "principal_refractive_indices": null, "birefringence": null, "reflectance_below_the_gap": null, "electronic_polarisability_Å3_per_formula_unit": null, "electronic_permittivity_tensor": null, "born_charges_e": null}, "structure": {"cell": {"a": 4.97, "c": 9.271}, "sites": [["Cd", "2a", 0, 0, 0], ["In", "4d", 0, 0.5, 0.25], ["Ge", "2b", 0, 0, 0.5], ["N", "8i", 0.2158, 0.2158, 0.3821]], "relaxed_in": "r²SCAN", "starting_structure": "a calculated one from the Alexandria database"}, "ground_state": {"method": "r²SCAN", "program": "dft", "energy_above_hull_meV_per_atom": 13, "magnetic_order": "none"}, "notes_on_the_results": {"notes": ["The field's first k-mesh was too coarse, so HSE06's response is from a finer one.", "The numbers that follow are only as calculated, and are too unsure to count as results. The response to a field didn't converge with the k-points of our usual mesh, nor with those of a finer one.", "Electronic permittivity ε∞, with the ions held: 6.36 in the plane of a and b and 6.33 along c, with a mean of 6.35. Well below the gap and above the vibrations, the mean gives a refractive index of 2.520, and the birefringence is 0.007, with the lower index for a field along c.", "Born charges in e, as means over directions: Cd +2.26 (principal values +1.98, +2.40 and +2.40), In +2.98, Ge +3.15, N −2.84 (principal values −3.41, −2.70 and −2.43).", "Where the gap without exact exchange is narrow or closed, as it is here, HSE06's electronic permittivity can be far off.", "The remaining notes are on the crystal's structure and ground state.", "In r²SCAN, a gap as narrow as this crystal's is often half the real one, or less."]}, "run_times": {"this_property": ["HSE06 single point (8 atoms, 75 k-points): 14 s on 16 vCPUs (AMD EPYC).", "HSE06 DFPT permittivity and Born charges with their ground state (8 atoms, 75 k-points): 6.3 min on 16 vCPUs (AMD EPYC).", "HSE06 DFPT permittivity and Born charges with their ground state (8 atoms, 245 k-points): 31 min on 32 vCPUs (AMD EPYC).", "Together these used 18 vCPU-hours."]}}